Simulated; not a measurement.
{"formula": "RbKAsH", "space_group": "Cm", "property": "electric field gradients and quadrupole couplings", "method": {"name": "r²SCAN+rVV10", "program": "dft", "known_error": "In our tests on 74 crystals, 83 quadrupole couplings of various elements lay typically 10% from the measured ones, and within 25% four times in five, though small ones can be far off."}, "notes": ["The gradients are for atoms at rest. Vzz is the tensor's principal value of largest size. A coupling is the size of eQVzz/h, for the isotope's tabulated quadrupole moment Q (Stone, IAEA, INDC(NDS)-0833, 2021).", "Our tests had no ²H.", "The remaining notes are on the crystal's structure and ground state.", "The gap in r²SCAN+rVV10 is typically 20 to 30% too narrow, by our tests."], "values": {"sites": {"Rb": {"Vzz_1e21_V_per_m2": 1.12, "asymmetry": 0.46, "isotope": "87Rb", "quadrupole_coupling_size_MHz": 3.61, "highest_NQR_line_MHz": 1.87}, "K": {"Vzz_1e21_V_per_m2": 1.38, "asymmetry": 0.19, "isotope": "39K", "quadrupole_coupling_size_MHz": 2.01, "highest_NQR_line_MHz": 1.01}, "As": {"Vzz_1e21_V_per_m2": 26.9, "asymmetry": 0.03, "Vzz_axis": "towards a neighbouring H", "isotope": "75As", "quadrupole_coupling_size_MHz": 202, "highest_NQR_line_MHz": 101}, "H": {"Vzz_1e21_V_per_m2": 1.53, "asymmetry": 0.11, "isotope": "2H", "quadrupole_coupling_size_MHz": 0.106, "highest_NQR_line_MHz": 0.082}}}, "structure": {"cell": {"a": 9.987, "b": 5.88, "c": 5.321, "beta": 120.73}, "sites": [["Rb", "2a", 0, 0, 0], ["K", "2a", 0.4552, 0, 0.4541], ["As", "2a", 0.7351, 0, 0.2669], ["H", "2a", 0.711, 0, 0.9582]], "relaxed_in": "r²SCAN+rVV10", "starting_structure": "a calculated one from the Alexandria database"}, "ground_state": {"method": "r²SCAN+rVV10", "program": "dft", "energy_above_hull_meV_per_atom": 27, "magnetic_order": "none"}, "notes_on_the_results": {"notes": ["By Löwdin's projections, As's p orbital along the axis of Vzz holds 1.01 electrons, and the two across it 1.72 each on average. These counts move charge from anions to cations, so they compare only between sites with like neighbours, and to about 0.03 electron. In our tests such counts followed large changes of a gradient, but not always those of about 10%."]}, "run_times": {"this_property": ["r²SCAN+rVV10 single point with electric field gradients (4 atoms, 300 k-points): 32 s on 4 vCPUs (Intel Xeon).", "r²SCAN+rVV10 single point (4 atoms, 300 k-points): 14 s on 4 vCPUs (AMD EPYC).", "Together these used 3.1 vCPU-minutes."]}}